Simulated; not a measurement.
{"formula": "SrLa2F8", "space_group": "Cm", "property": "refractive index and optical absorption", "method": {"name": "r²SCAN by independent particles, moved to HSE06's gap, without excitons, local fields, phonons or spin–orbit coupling", "program": "dft", "known_error": "In our tests on 54 crystals with direct gaps over 1.2 eV, it missed the refractive index measured below the gap by 3% on average, while Abbe numbers were about a quarter too high, and absorption near the edge was often only half the measured."}, "notes": ["r²SCAN misplaces the f levels of La, so the transitions from or to them are unreliable.", "The onsets rest on HSE06's gap, which is too narrow in such halides, and leave out excitons, which lower a real edge and so take back part of that error. In our tests on five, that gap lay from 1.5 eV under the measured edge of absorption to 0.3 above it.", "Coordinates of k are in the reciprocal axes of the conventional cell.", "The remaining notes are on the crystal's structure and ground state.", "The gap of a halide in r²SCAN is typically 25 to 35% too narrow, by our tests."], "caution": "Some of these results are doubtful; see the notes after them.", "structure": {"cell": {"a": 7.289, "b": 10.835, "c": 4.458, "beta": 105.52}, "sites": [["Sr", "2a", 0, 0, 0], ["La", "4b", 0.0111, 0.3204, 0.3853], ["F", "2a", 0.3737, 0, 0.0828], ["F", "2a", 0.6507, 0, 0.6872], ["F", "4b", -0.0016, 0.2322, 0.8763], ["F", "4b", 0.1976, 0.1337, 0.4412], ["F", "4b", 0.3141, 0.3656, 0.2851]], "relaxed_in": "r²SCAN", "starting_structure": "a calculated one from the Alexandria database"}, "values": {"refractive_index_at_long_wavelengths": 1.54, "electronic_permittivity": 2.37, "refractive_index_at_589_nm": 1.55, "refractive_index_at_589_nm_by_polarisation": {"at 28° from c": 1.52, "at 13° from a": 1.55, "along b": 1.56}, "birefringence_at_long_wavelengths": 0.038, "birefringence_at_589_nm": 0.039, "abbe_number": 92, "onset_of_direct_absorption_at_1_per_μm_eV": 9.09, "onset_above_band_gap_eV": 0.07, "onset_of_direct_absorption_at_10_per_μm_eV": 9.22, "direct_absorption_at_589_nm_per_μm": 0, "efficiency_of_an_ideal_solar_cell_0.5_μm_thick_by_direct_absorption_percent": 0.0}, "ground_state": {"method": "r²SCAN", "program": "dft", "energy_above_hull_meV_per_atom": 72, "magnetic_order": "none"}, "notes_on_the_results": {"notes": ["Every transition is moved up by 1.65 eV, which makes the least direct gap 9.03 eV, as in HSE06. That is also its band gap, to within 0.02 eV.", "The transition across r²SCAN's least direct gap, at a point near k = (0, 0.66, 0), is forbidden or nearly so: its Kane energy 2|p|²/m is under 0.01 eV. The first transition at that point whose mean Kane energy is 1 eV or more lies 2.18 eV higher.", "Some polarisation reaches 1 per μm at 9.06 eV, and at 9.14 eV all of them do, a spread of 0.08 eV. The first polarisation lies nearly perpendicular to the bc plane and the last perpendicular to the ab plane, 73° apart.", "Up to 16 eV, the mean ε₂, smoothed by 0.1 eV, has peaks of 1.3 at 9.5 eV and 4.4 at 12.6 eV.", "Spin–orbit coupling, which is left out, narrows the band gap by 0.08 eV, and may move the onsets by as much."]}, "run_times": {"this_property": ["HSE06 single point with band energies (11 atoms, 36 k-points, bands at 9 k-points): 17 s on 16 vCPUs (AMD EPYC).", "r²SCAN single point with independent-particle optics (11 atoms, 120 k-points, 60-point k-mesh for the optics, 114 bands, k·p interpolation between the k-points): 77 s on 4 vCPUs (AMD EPYC).", "r²SCAN single point with independent-particle optics (11 atoms, 120 k-points, 1 k-point for the optics, 56 empty bands): 29 s on 4 vCPUs (AMD EPYC).", "Together these used 12 vCPU-minutes."]}}